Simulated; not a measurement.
{"step": "Ta((CH3)3CN)(N(CH3)2)2(NH2)* → Ta((CH3)3CN)(N(CH3)2)(NH2)* + N(CH3)2*", "face": "ε-TaN(10-11)", "about": "Part of a network of reactions for the thermal atomic layer deposition of TaN on itself. The slab was cut from the crystal at rev-vdW-DF2's lattice (a = 5.210, c = 2.913 Å), and is 9.2 Å thick, with its lowest 58% of atoms held and N outermost. In rev-vdW-DF2 it had the lowest surface energy of 12 endings with the film's own formula, of 4 low-index faces that aren't polar, each in its smallest cell. In rev-vdW-DF2's tests of this slab with Cl, CO and an adatom, a finer k-mesh than the energies' moved an energy of adsorption by up to 0.02 eV (0.7%), a wider cell (where the site was the same) by 0.006 eV (0.3%), and more held layers by 0.03 eV (1.1%), where the percentages are of those energies' mean size. Vibrations are taken on a rigid slab, so by the reduced mass the stretch of a bond to one of its N, other than H's, can be a quarter or more too low. The film is taken to be this form of the crystal, though it may grow in another, or be amorphous.", "method": "Plane-wave PAW DFT in our DFT code. rev-vdW-DF2 made the structures and vibrations, from starts that learned potentials proposed, and r²SCAN+rVV10, optB88-vdW and RPBE are single points on those structures. optB88-vdW is close kin to rev-vdW-DF2, so their agreement shows little, and RPBE has no dispersion, so it binds large fragments too weakly. A star marks what is adsorbed. Each fragment is alone in its cell on a clean face, where a film that grows is crowded and rough. Energies are electronic, with no zero-point energy unless they say so. The slab is Ta84N84, with its lowest 98 atoms held, in a cell of 1.96 nm² by 27.5 Å, with a dipole correction. Its k-mesh is 2×2 shifted for structures and 2×2 shifted for energies, which are extrapolated from a Gaussian smearing of 0.2 eV. Each energy had a search for lower electronic states. rev-vdW-DF2's also tested for a magnet, and the other methods have spin only where it found one. Wavenumbers are with the slab held still, so by the reduced mass the stretch of a bond to one of its atoms is too low, by up to about half where that atom is much the lighter. Reactants and products are each at their lowest found, and apart, from runs that aren't among those timed here. Atoms count as bonded within 1.22 times the sum of their covalent radii plus 0.1 Å, and hollows of different stacking aren't told apart.", "search": "The learned potential PET-MAD began 18 scans and 40 guesses with the bonds half made, and refined the lowest, which it also tried at 24 other places. Another learned potential climbed from 32 copies of the lowest tops. A second search began from a low pose of Ta((CH3)3CN)(N(CH3)2)2(NH2)* that DFT had relaxed. DFT tried 6 of the lowest paths, and a lower one may exist. Moves between sites and conformers are taken to be faster than the step. One calculator jumped between all these structures, which is the likely cause of any warning on its trajectory's energy.", "known_errors": ["Against 15 barriers of small molecules on Ru, Rh, Ir and NiAl, derived from measurements (three are those of functionals that match molecular beams, one of them RPBE), the mean absolute error was 0.41 eV (46% of the mean size) in rev-vdW-DF2, 0.50 (55%) in r²SCAN+rVV10, 0.35 (39%) in optB88-vdW and 0.16 (18%) in RPBE. On average rev-vdW-DF2 put the 7 from the gas 0.56 eV (77%) too low, the 5 splittings on the surface 0.29 eV (31%) too low and the 3 recombinations 0.28 eV (22%) too high. In rev-vdW-DF2, 29 differences between them of over 0.2 eV (0.87 on average) were 58% off, and 86% had the right sign. So rev-vdW-DF2 missed our pass mark (0.2 eV and 25%, with differences under 50% off and 85% right in sign). RPBE met it. Trends between faces are barely tested. No measured case had a halogen, a precursor or a large ligand, or was on Mo or a silicide.", "In all 26 whole reactions that were checked against tabulated enthalpies (of metal halides, carbonyls and RuO₄), all four methods put the way from the gaseous precursor to the film too far uphill, by a mean 1.6 to 1.9 eV a molecule (47% to 57% of the mean size). Their spread doesn't show this error, and how it's shared among the steps is unknown.", "A random 162 steps were searched again on PET-MAD alone, about three times as hard and from another seed. In rev-vdW-DF2 its top was over 0.1 eV lower (about 14% of a typical barrier) in 24, and that much higher in 11. Only 10 of the lower ones were converged saddles that lead to the products, and those were at most 0.5 eV lower.", "As a test of the program alone, VASP made r²SCAN+rVV10 single points on the same structures for 1099 steps of smaller fragments without spin. Its barriers differed from our DFT code's by a mean 0.004 eV (0.6% of their mean size), and by at most 0.03."], "outcome": "The top is a saddle that was converged on DFT's forces, with a negative curvature along its mode. DFT relaxations from its two sides gave the structures before and after it. Those could stop at 0.05 eV/Å, so either may be a shelf and no true minimum.", "top_above_the_reactants_eV": {"rev-vdW-DF2": 0.42, "r²SCAN+rVV10": 0.46, "optB88-vdW": 0.42, "RPBE": 0.29, "range": "0.17 eV, 43% of their mean size (0.04 eV without RPBE)"}, "reaction_energy_eV": {"rev-vdW-DF2": -0.91, "r²SCAN+rVV10": -0.95, "optB88-vdW": -0.92, "RPBE": -1.09, "range": "0.18 eV, 19% of their mean size (0.04 eV without RPBE)", "signs": "agree"}, "rates": {"about": "By transition-state theory, at kT/h over the highest in free energy of the top and the two sides, with no tunnelling, diffusion or count of equivalent paths. Where two fragments meet, a constant is per site, and is to be multiplied by both coverages. The adsorbate's atoms vibrate harmonically on a rigid slab, with imaginary modes and those under 50 cm⁻¹ raised to that, which understates the entropy of what is loosely bound.", "°C": [200, 300, 400], "forward": {"rev-vdW-DF2_zero_point_change_to_the_top_eV": -0.09, "rev-vdW-DF2_prefactor_over_the_top_at_300_°C_per_s": "4.4e+13", "log10_rate_constant_per_s": {"rev-vdW-DF2": [10.0, 10.7, 11.2], "r²SCAN+rVV10": [9.6, 10.4, 10.9], "optB88-vdW": [10.0, 10.7, 11.2], "RPBE": [11.4, 11.9, 12.2], "range": [1.8, 1.5, 1.3], "range_without_RPBE": [0.4, 0.3, 0.3]}}, "backward": {"rev-vdW-DF2_zero_point_change_to_the_top_eV": 0.01, "rev-vdW-DF2_prefactor_over_the_top_at_300_°C_per_s": "1.7e+12", "log10_rate_constant_per_s": {"rev-vdW-DF2": [-2.0, 0.5, 2.2], "r²SCAN+rVV10": [-2.9, -0.3, 1.6], "optB88-vdW": [-2.2, 0.3, 2.1], "RPBE": [-2.6, 0.0, 1.8], "range": [0.9, 0.8, 0.6], "range_without_RPBE": [0.9, 0.8, 0.6]}}}, "in_rev-vdW-DF2": {"apart": {"Ta((CH3)3CN)(N(CH3)2)2(NH2)*": "Ta to 1 N and 4 Ta; N to 1 Ta (×3)", "Ta((CH3)3CN)(N(CH3)2)(NH2)*": "Ta to 1 N and 4 Ta; N to 1 Ta (×2)", "N(CH3)2*": "N to 1 Ta"}, "along_the_path": {"before": {"eV_against_the_top_on_the_structures_mesh": -0.42, "parting_Ta1–N29_Å": 2.38, "bonded": "Ta to 1 N and 4 Ta; N to 1 Ta (×3)"}, "top": {"eV_against_the_top_on_the_structures_mesh": 0.0, "parting_Ta1–N29_Å": 3.76, "bonded": "Ta to 1 N and 4 Ta; N to 1 Ta (×3)"}, "after": {"eV_against_the_top_on_the_structures_mesh": -0.16, "parting_Ta1–N29_Å": 4.07, "bonded": "Ta to 1 N and 4 Ta; N to 1 Ta (×2); N to 2 Ta"}}, "at_the_top": {"bonds_to_the_slab_Å": {"Ta1–N(s)": [2.35], "Ta1–Ta(s)": [2.86, 3.12, 3.15, 3.24], "N15–Ta(s)": [2.04], "N29–Ta(s)": [2.1], "N34–Ta(s)": [2.34]}, "own_bonds_Å": {"C2–C6": 1.54, "C6–C7": 1.54, "C6–C11": 1.53, "Ta1–N15": 2.0, "C6–N15": 1.5, "Ta1–N20": 2.0, "C16–N20": 1.45, "N20–C21": 1.45, "C25–N29": 1.47, "N29–C30": 1.47, "Ta1–N34": 2.09}, "bader_charge_e": -0.76, "bader_charges_e": {"Ta1": 1.75, "C2": 0.01, "C6": 0.34, "C7": 0.02, "C11": 0.0, "N15": -1.29, "C16": 0.33, "N20": -1.15, "C21": 0.34, "C25": 0.3, "N29": -1.16, "C30": 0.31, "N34": -1.27}, "work_function_eV": {"clean": 4.27, "with_it": 3.41}, "d_band_centre_of_the_bonded_atoms_when_clean_eV": 0.9, "largest_move_of_a_slab_atom_Å": 0.22, "wavenumbers_cm-1": "65i 49 52 66 73 84 94 113 121 125 135 143 172 199 211 218 221 230 235 245 259 263 274 283 297 298 313 320 329 355 369 385 494 505 524 526 531 611 651 676 738 769 893 896 909 917 931 940 1012 1013 1015 1042 1054 1057 1095 1109 1113 1141 1154 1197 1199 1206 1239 1335 1337 1366 1370 1388 1394 1401 1406 1412 1419 1422 1426 1430 1432 1436 1438 1441 1447 1451 1460 1465 1501 2840 2863 2868 2892 2898 2903 2907 2915 2916 2934 2937 2945 2964 2972 2984 2993 2995 3001 3007 3022 3023 3318 3403", "structure_Å": "Ta1 0.00 0.00 1.40; C2 -1.68 2.68 3.34; H3 -2.21 3.05 4.23; H4 -1.63 3.48 2.59; H5 -0.65 2.41 3.64; C6 -2.41 1.46 2.77; C7 -2.44 0.32 3.80; H8 -3.03 -0.53 3.42; H9 -2.93 0.66 4.73; H10 -1.43 -0.02 4.06; C11 -3.87 1.83 2.45; H12 -4.39 0.99 1.99; H13 -3.91 2.70 1.78; H14 -4.40 2.10 3.38; N15 -1.71 1.03 1.52; C16 2.06 1.73 2.83; H17 1.83 2.49 3.61; H18 1.98 2.22 1.85; H19 3.11 1.41 2.97; N20 1.15 0.60 2.92; C21 1.21 -0.07 4.20; H22 0.83 0.58 5.02; H23 2.25 -0.35 4.46; H24 0.60 -0.99 4.20; C25 2.51 -3.93 1.82; H26 3.46 -4.50 1.86; H27 1.73 -4.54 1.33; H28 2.17 -3.78 2.86; N29 2.68 -2.62 1.17; C30 3.59 -1.83 2.01; H31 3.23 -1.84 3.05; H32 3.63 -0.79 1.67; H33 4.61 -2.26 1.99; N34 -1.12 -1.76 1.49; H35 -0.70 -2.70 1.52; H36 -1.95 -1.76 2.09; Ta(s) 0.64 0.75 -1.28; Ta(s) -1.77 -1.66 -0.76; Ta(s) -1.97 1.69 -0.40; Ta(s) 1.52 -1.99 -0.46; N(s) 1.96 -0.06 0.11"}}, "notes": ["Whatever has over nine atoms other than H is in a wider cell than the rest. Each energy is taken against its own cell's clean slab."], "run_times": ["a search for a fragment's poses with the learned potential PET-MAD (204 atoms): 2,293 s on 16 vCPUs (Intel Xeon).", "a search for a step's saddles with the learned potential PET-MAD, 2 runs (204 atoms): 1,994 to 2,518 s each on 16 vCPUs (AMD EPYC, Intel Xeon).", "rev-vdW-DF2 search for a saddle and its ends in our DFT code, with the learned potential PET-MAD choosing the steps, 3 runs (204 atoms): 3,428 to 38,885 s each on 16 vCPUs (AMD EPYC, Intel Xeon).", "rev-vdW-DF2 relaxation of a slab in our DFT code (168 atoms): 202 s on 16 vCPUs (Intel Xeon).", "a run of our DFT code that needed more memory, 2 runs (168 to 204 atoms): 312 to 1,246 s each on 16 vCPUs (AMD EPYC, Intel Xeon).", "rev-vdW-DF2 single point on a slab in our DFT code, with a search for lower electronic states, 2 runs (168 to 204 atoms): 886 to 890 s each on 32 vCPUs (AMD EPYC, Intel Xeon).", "r²SCAN+rVV10 single point on a slab in our DFT code, with a search for lower electronic states, 2 runs (168 to 204 atoms): 856 to 1,000 s each on 16 vCPUs (Intel Xeon).", "optB88-vdW single point on a slab in our DFT code, with a search for lower electronic states, 2 runs (168 to 204 atoms): 281 to 496 s each on 16 vCPUs (Intel Xeon).", "RPBE single point on a slab in our DFT code, with a search for lower electronic states, 2 runs (168 to 204 atoms): 254 to 431 s each on 16 vCPUs (Intel Xeon).", "rev-vdW-DF2 single point on a slab in our DFT code, with a search for lower electronic states (168 atoms): 192 s on 16 vCPUs (AMD EPYC).", "searches for saddles and their ends with a learned potential, and not DFT (204 atoms): 34 s on one shared H100.", "rev-vdW-DF2 force constants of an adsorbate by finite differences in our DFT code, 6 runs (204 atoms): 3,810 to 5,577 s each on 16 vCPUs (Intel Xeon)."]}